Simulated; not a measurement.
{"formula": "Sc2IrGa2", "space_group": "P4/mbm", "property": "optical response and colour of a metal", "method": {"name": "r²SCAN", "program": "dft", "known_error": "In our tests on 21 metals, its reflectance near 633 nm missed the measured one by 4 percentage points in the median, but by 19 to 28 in copper, TiN and AuAl₂, and in an earlier test by 38 in VN."}, "notes": ["The spectrum is that of independent particles, without local fields or spin–orbit coupling. The free electrons' damping isn't calculated, but taken as 0.1 eV. The transitions between bands are smeared by 0.1 eV, and their lifetimes, which would smooth peaks and dips, are left out.", "A reflectance is a flat surface's at normal incidence, and the colour is that of its mirror reflection in daylight. They and ε are means over polarisations. The film is free-standing and has that mean ε, and the sunlight is AM1.5G. The sphere is far smaller than the wavelength, and a value for a range is a mean over photon energy. The dip is the lowest clear local minimum from 390 to 750 nm, and its place is only rough.", "The lowest plasmon is taken as the first energy at which ε₁ rises through zero with an ε₂ under 2, or under 5 if that zero is sharp. The strongest peak of energy loss can lie far higher. Over 8 eV ε₁ often grazes zero, so the plasmon can be many eV wide, and another zero could have counted. Its energy hasn't been tested against measurement."], "structure": {"cell": {"a": 6.677, "c": 3.888}, "sites": [["Sc", "4g", 0.1748, 0.6748, 0], ["Ir", "2b", 0, 0, 0.5], ["Ga", "4h", 0.3688, 0.8688, 0.5]], "relaxed_in": "r²SCAN", "starting_structure": "a calculated one from the Alexandria database"}, "values": {"unscreened_plasma_energy_of_free_electrons_eV": 3.82, "least_unscreened_plasma_energy_over_polarisations_eV": 2.22, "polarisation_of_plasmon_and_onset": "along c", "lowest_plasmon_eV": 15.83, "interband_onset_eV": null, "reflectance_percent": {"450 nm": 47, "550 nm": 47, "633 nm": 46, "650 nm": 47}, "permittivity_at_633_nm": {"ε1": 8.6, "ε2": 13}, "dip_in_reflectance": {"wavelength_nm": 600, "reflectance_percent": 45}, "interband_ε2": {"0.5 eV": 44, "0.75 eV": 34, "1 eV": 25, "1.25 eV": 18, "1.5 eV": 16, "2 eV": 13, "3 eV": 14, "5 eV": 6.4}, "colour_CIELAB": {"L*": 74, "a*": -1, "b*": -1, "C*": 2}, "sunlight_absorbed_by_an_opaque_piece_percent": 46, "daylight_through_a_10_nm_film_percent": 23, "width_of_hyperbolic_range_eV": 0.0, "absorption_of_a_small_sphere_in_water_um2_per_um3": {"400 to 700 nm": 15, "700 to 1350 nm": 5.9}, "mean_interband_ε2_from_800_to_2500_nm": 27}, "ground_state": {"method": "r²SCAN", "program": "dft", "energy_above_hull_meV_per_atom": 80, "magnetic_order": "none"}, "notes_on_the_results": {"notes": ["The free electrons' plasma energy is 3.82 eV (2.2 across c and 5.8 along c). The plasmon is given for light polarised along c, where the crystal conducts best. That polarisation's ε₁ first rises through zero at 2.14 eV, but with an ε₂ of 5.6 that is too damped to count as a plasmon. The lowest zero that is sharp, or has little loss, is the plasmon at 15.83 eV.", "Up to 8 eV, the mean ε₂ of the transitions between bands has local peaks of 47 at 0.6 eV, 23 at 2.3 eV and 10 at 5.5 eV. For light polarised along c, the ε₂ of the transitions between bands is already over 1 at 0.3 eV, the lowest energy that is looked at, so no onset is given. A clear window, in which it stays under 1 just above the plasmon, is looked for only where the plasmon lies under 5 eV.", "At 633 nm, by axis, ε is 14 + 17i across c and −2.8 + 5.8i along c.", "Between 0.5 and 5 eV, a small sphere of it in water absorbs with its most prominent peak at 4.60 eV, where its cross-section for each volume is 56 μm² per μm³ and ε is −0.10 + 6.4i for the polarisation that absorbs most. The sphere's plasmon needs ε₁ near −3.5 and a small ε₂.", "From 0.3 eV, the lowest energy that is looked at, to 2.14 eV, ε₁ is negative for one polarisation and positive for another, and that is the widest of several such stretches. But to count as hyperbolic it has to be larger in size than ε₂ in both, and no such range is 0.05 eV wide. Within that stretch it comes nearest at 1.82 eV, where ε is 12 + 16i across c and −4.8 + 6.5i along c."]}, "run_times": {"this_property": ["r²SCAN single point with independent-particle optics (10 atoms, 350 k-points, 175-point k-mesh for the optics, 150 bands, k·p interpolation between the k-points): 66 s on 4 vCPUs (Intel Xeon)."]}}